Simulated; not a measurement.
{"formula": "BeFe2Br8", "space_group": "P1", "property": "relaxed structure and formation energy", "method": {"name": "r²SCAN+U+rVV10 (U = 2.5 eV on Fe)", "program": "dft", "known_error": "On oxides and halides with a U in our tests, it missed measured formation enthalpies by 0.03 eV per atom and volumes by 2% on average. Its competing phases and elements may have used any of our builds. Put on one zero, their energies agreed within 0.13 meV per atom in nine of ten, but about one magnetic run in fifty ended in another state."}, "notes": ["The hull is built from a list of measured and predicted phases of these elements, in the same method. Most of those were relaxed by a learned potential and then loosely by DFT, which in a few left the potential's cell as it was.", "The energies of the metals with a U, and of O₂, F₂ and Cl₂, each have a shift that is fitted to measured formation enthalpies.", "A label such as Fe1 counts that element's sites, in the structure's order.", "The formation energy is relative to hcp Be, Fe's fitted energy and solid Br₂.", "Its gap is called direct or indirect in the zone of the magnetic cell, which is twice as large as the crystal's primitive cell and folds its bands.", "In our tests on five chlorides and bromides, the gap in r²SCAN with a U was up to 1.5 eV too narrow.", "r²SCAN+U+rVV10 can choose the wrong magnetic order, or give one to a crystal that really has none."], "caution": "Some of these results are doubtful; see the notes after them.", "structure": {"cell": {"a": 6.533, "b": 7.77, "c": 6.747, "alpha": 88.96, "beta": 98.69, "gamma": 75.8}, "sites": [["Be", "1a", 0, 0, 0], ["Fe", "1a", 0.2618, 0.6624, 0.8484], ["Fe", "1a", 0.5145, 0.1092, 0.2526], ["Br", "1a", 0.1083, 0.7351, 0.1562], ["Br", "1a", 0.1132, 0.4657, 0.6646], ["Br", "1a", 0.122, 0.2019, 0.1726], ["Br", "1a", 0.121, -0.0295, 0.7113], ["Br", "1a", 0.6219, 0.8385, 0.4265], ["Br", "1a", 0.626, 0.5875, 0.9166], ["Br", "1a", 0.6171, 0.3362, 0.4188], ["Br", "1a", 0.6493, 0.0885, 0.9319]], "relaxed_in": "r²SCAN+U+rVV10 (U = 2.5 eV on Fe)", "before_relaxation": {"source": "a guess, made by putting other elements into another crystal's structure, and relaxing or resizing it with learned potentials", "space_group": "P1", "cell": {"a": 6.615, "b": 8.221, "c": 8.419, "alpha": 78.34, "beta": 87.41, "gamma": 85.59}, "sites": [["Be", "1a", 0, 0, 0], ["Fe", "1a", 0.2177, 0.7344, 0.8395], ["Fe", "1a", 0.4877, 0.0478, 0.2272], ["Br", "1a", 0.0289, 0.7317, 0.0963], ["Br", "1a", 0.0745, 0.5884, 0.6765], ["Br", "1a", 0.139, 0.1449, 0.1545], ["Br", "1a", 0.1493, 0.0364, 0.7568], ["Br", "1a", 0.5126, 0.7734, 0.3469], ["Br", "1a", 0.552, 0.6613, 0.882], ["Br", "1a", 0.585, 0.2247, 0.3819], ["Br", "1a", 0.6809, 0.0967, 0.9687]]}}, "values": {"formation_energy_eV_per_atom": -0.728, "energy_above_hull_meV_per_atom": 60, "band_gap_eV": 1.93, "gap_is_direct": false, "least_direct_gap_eV": 1.95, "density_g_per_cm3": 3.85, "volume_Å3_per_atom": 29.79, "magnetic_order": "antiferromagnetic", "kind_of_order_is_decided_in_this_method": true, "net_moment_μB_per_formula_unit": 0.0, "dimensions_of_bonding": 1, "is_polar": true, "nearest_neighbours_Å": {"Be–Br": 2.2, "Fe–Br": 2.28}, "neighbours": {"Be": "4 Br (3 at 2.20 and 1 at 2.21 Å) [BeBr₄ tetrahedron, angles 106 to 112°]", "Fe1 and Fe2": "4 Br at 2.28 to 2.46 Å [FeBr₄ tetrahedron, angles 91 to 115°]", "Br1, Br3, Br4 and Br8": "1 Be at 2.20 to 2.21 Å and 1 Fe at 2.45 to 2.46 Å", "Br2, Br5, Br6 and Br7": "1 Fe at 2.28 to 2.29 Å"}, "shortest_distances_of_other_pairs_Å": {"Be–Fe": 3.05}, "lowest_mixture_of_other_formulas": [{"formula": "FeBr3", "space_group": "R-3", "share_of_atoms": 0.727, "formation_energy_eV_per_atom": -0.658, "structure_is_from": "the Materials Project"}, {"formula": "BeBr2", "space_group": "Ibam", "share_of_atoms": 0.273, "formation_energy_eV_per_atom": -1.137, "structure_is_from": "the Materials Project"}], "energy_above_that_mixture_meV_per_atom": 60}, "notes_on_the_results": {"notes": ["DFT reaches this structure both by itself and after a learned potential has taken the relaxation's first steps. No distortion of lower symmetry was looked for, except any that an order of spins or orbitals brings, so the crystal may be unstable against one.", "The crystal's relaxation moved far from the starting structure.", "Through its 4 Br, Be shares an edge with 1 Fe, and corners with 2 Fe. Through its 4 Br, Fe1 shares an edge with 1 Be. Through its 4 Br, Fe2 shares corners with 2 Be.", "The strongest bonds, judged by their lengths, form chains, and the shortest contact between those is Br–Br at 3.78 Å.", "Another structure of this formula, one built by analogy with a form of Fe₂SnBr₈, in space group P1 too, is level with the crystal, and has nearly the same volume.", "Occupations of the d shells' natural orbitals, out of 1 for each spin, with U = 2.5 eV on Fe: Fe1, majority 1.00 × 5 and minority 0.30, 0.27, 0.26, 0.16, 0.08; Fe2, majority 1.00 × 5 and minority 0.29, 0.28, 0.24, 0.16, 0.10."]}, "run_times": {"relaxation_and_ground_state": ["The learned potential PET-OMat, first guess at the structure, which DFT may not use (11 atoms): 8 s on 4 vCPUs (Intel Xeon).", "r²SCAN+U+rVV10 single point, 30 runs (spin-polarised): from 4 s (11 atoms, 36 k-points, light settings) to 30 s (22 atoms, 32 k-points, light settings) on 16 vCPUs, summing to 5.0 min.", "r²SCAN+U+rVV10 single point (11 atoms, 36 k-points, light settings): 12 s on 4 vCPUs (AMD EPYC).", "r²SCAN+U+rVV10 relaxation, 8 runs (spin-polarised): from 4 s (11 atoms, 18 k-points, 2 steps) to 48 s (11 atoms, 144 k-points, 2 steps) on 16 vCPUs, summing to 3.3 min.", "r²SCAN+U+rVV10 single point with band energies, 2 runs (22 atoms, 72 k-points, spin-polarised): 44 s (bands at 70 k-points) and 70 s (bands at 30 k-points) on 16 vCPUs.", "Together these used 2.8 vCPU-hours."]}}